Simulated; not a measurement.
{"material": "amorphous SiO₂/largely crystalline HfO₂ with an oxide layer of 50% La and 50% Na, at 10.9×10¹⁴ cations/cm²", "family": "thinner and thicker dipole layers between amorphous silica and largely crystalline hafnia", "design": {"dopant": "Na", "codopant": "La", "share": 50, "cations": 12}, "added_cations_1e14_per_cm2": {"La": 5.44, "Na": 5.44}, "method": "Learned potentials made this structure. NEP89 quenched the two films, and PET-MAD relaxed them, and then, with every mass set to 25 u, melted the middle of the stack at 5000 K, held it at 3200 K for 4.5 ps, cooled it to 1400 K in 9 ps and then to 100 K, and relaxed it. r²SCAN at 500 eV (PAW, Γ point, dipole correction) then relaxed it for up to 12 steps, towards 0.12 eV/Å. Atoms tagged 0 stayed where the potentials put them, and those tagged 2 moved as one body. The undoped stacks' and crystalline oxides' values were calculated beforehand in the DFT code, with the same PAW files. A threshold shift is the vacuum step of a blank, which is the same stack with a layer of HfO₂, less this stack's. The blank's layer has as many cations as this one. What HSE06 adds to the blank is taken from a blank with eight. No cell was tested for whether bonds still join the silica to the hafnia.", "check_against_measurements": "At this dose the method failed its check. With La, Al and Y, mean shifts from the blank were 0.37 V off, where predicting no shift gives 0.29, though the three came out in the measured order. From the stack with no layer, which wasn't the check's zero, they were 0.20 V off. The measured values were interpolated or scaled from other doses, and the other elements and quantities are unchecked at this one. Measured with La alone, in other stacks: −55 mV for each 10¹⁴/cm² (Suarez-Segovia et al., IEEE Electron Device Letters), and −0.35 V from a cap of unknown dose (Sato et al., VLSI Symposium 2008). No measured shift was compared for Na.", "limits": "There is no silicon channel, gate metal or fixed charge, and the layer was put at the interface by hand. The potentials have no explicit long-range electrostatics. PET-MAD's energies favour large dipoles more than r²SCAN's do, so it probably exaggerates differences between layers. The slab's free faces can set its gap. The melt's height is fixed by an assumed volume for each oxide, which the added thickness mostly repeats.", "note": "This is one small glass. Its step scatters from glass to glass by 0.6 to 1.2 V, depending on the layer, so only the mean of many is a prediction. A state's shares are as the DFT code divides it among the atoms, and another division would give other shares.", "zero_of_the_shifts": "The blank only adds HfO₂ to HfO₂, which should shift nothing, yet its vacuum step lies 0.41 ± 0.05 V from that of the stack with no layer, for an unknown cause. So the zero of these shifts is unsure by about that much, and those from the blank were mostly more negative than the measured ones.", "threshold_shift_of_all_cells_V": {"mean": -1.613, "standard_error": 0.081, "cells": 126, "mean_from_the_stack_with_no_layer": -1.198}, "r2SCAN": {"vacuum_step_hafnia_less_silica_eV": 0.776, "slab_gap_eV": 3.405, "highest_filled_state_shares": {"O": 0.95, "Si": 0.0, "Hf": 0.03, "La": 0.02, "Na": 0.0}, "lowest_empty_state_shares": {"O": 0.67, "Si": 0.24, "Hf": 0.0, "La": 0.03, "Na": 0.06}, "threshold_shift_V": -2.302, "largest_force_left_eV_per_angstrom": 0.177, "dopants": {"La": {"effective_coordination_number": 5.51, "oxygen_bond_angstrom": 2.466, "share_of_its_oxygens_on_Si": 0.52, "share_of_its_oxygens_on_Hf": 0.39}, "Na": {"effective_coordination_number": 4.27, "oxygen_bond_angstrom": 2.336, "share_of_its_oxygens_on_Si": 0.68, "share_of_its_oxygens_on_Hf": 0.32}}, "Si_O_Si_bridges": 42, "oxygens_on_one_Si": 12, "O_O_bonds": 0}, "structure_from_the_learned_potentials": {"cell_angstrom": [10.5, 10.5, 30.0], "elements": "O O Si Si O O O O O Si O O O Si Si Si O O Si O Si O O Si O Si O Si O O O O O O O Si Si O Si O Si Si Si O O O Si Si O Si O O O O Si O O Si O O O O O O Si O O O O O Si O Hf O O O O Hf Hf Hf O O O O O Hf O Hf O Hf O O O O Hf Hf O O Hf O O O Hf Hf Hf O O O O Hf O O Hf O O Hf Hf O O O O O O O O Hf O Hf O O O O Hf O O O Hf Hf O Hf O O Hf O La O La O O Na O Na O O La La O O O O Na Na La Na O O La Na", "tags": "010111000101001111101011001110110110000000100001010000011011101101010011221212221111212121112222121211121222112221121122122111121112122122211212111111111111111111111111", "positions_angstrom": [[4.548, 9.423, 6.295], [9.82, 3.404, 9.417], [1.286, 8.733, 8.904], [0.192, 2.047, 9.812], [4.92, 1.78, 13.439], [3.764, 2.482, 10.999], [8.358, 1.677, 8.465], [8.595, 7.397, 7.758], [8.01, 4.345, 7.57], [4.976, 5.642, 10.056], [7.079, 8.586, 5.805], [9.854, 0.884, 10.537], [4.397, 6.359, 8.682], [4.321, 5.8, 7.185], [7.601, 6.355, 11.318], [4.168, 0.338, 13.18], [2.975, 6.577, 14.372], [8.958, 6.443, 10.344], [0.721, 3.515, 14.156], [0.946, 1.65, 8.447], [9.368, 7.524, 9.201], [2.76, 8.645, 8.216], [5.924, 1.454, 9.71], [5.953, 2.503, 14.524], [8.089, 6.135, 5.579], [7.242, 4.876, 6.226], [7.31, 7.562, 12.33], [4.639, 2.532, 9.631], [4.244, 5.913, 11.448], [6.336, 0.711, 5.323], [6.484, 6.245, 10.163], [1.036, 4.839, 15.059], [6.229, 2.314, 7.362], [7.416, 2.962, 13.829], [5.25, 3.822, 15.131], [0.662, 1.818, 6.836], [0.393, 9.435, 6.229], [3.767, 2.085, 8.297], [6.037, 2.273, 5.765], [2.039, 2.406, 6.26], [8.977, 3.139, 8.034], [6.831, 1.205, 8.363], [10.195, 9.833, 10.932], [0.237, 0.528, 5.93], [6.647, 10.227, 7.742], [4.456, 2.57, 5.624], [3.451, 2.866, 6.88], [1.59, 6.455, 15.204], [1.895, 8.942, 5.788], [2.446, 2.316, 11.915], [9.952, 2.892, 6.751], [6.951, 3.549, 5.253], [3.434, 4.455, 7.162], [9.718, 8.455, 5.636], [8.378, 7.651, 6.171], [5.158, 4.055, 9.601], [1.218, 2.603, 10.906], [3.227, 8.516, 6.642], [10.101, 9.613, 12.489], [8.166, 5.412, 14.723], [2.622, 0.86, 12.612], [3.613, 6.975, 6.315], [9.88, 3.925, 13.252], [7.843, 4.939, 12.093], [6.135, 9.835, 6.245], [9.111, 8.962, 10.0], [0.512, 7.299, 9.081], [0.45, 2.113, 14.869], [0.296, 9.447, 7.842], [5.799, 5.492, 6.619], [8.286, 4.332, 13.555], [1.199, 9.51, 10.315], [1.55, 0.061, 23.217], [5.385, 8.815, 22.738], [9.166, 8.817, 19.03], [0.182, 0.064, 24.69], [1.256, 7.047, 21.119], [9.387, 1.81, 24.317], [1.549, 7.061, 23.216], [9.387, 8.809, 24.32], [9.076, 5.336, 19.047], [6.526, 3.616, 20.998], [4.03, 7.152, 20.296], [7.481, 10.384, 17.38], [5.43, 7.064, 24.696], [7.947, 7.099, 19.265], [8.242, 0.06, 24.745], [5.163, 5.33, 20.541], [2.662, 1.811, 22.933], [10.462, 5.372, 20.608], [3.88, 4.996, 18.797], [7.689, 3.632, 17.227], [0.182, 7.064, 24.69], [8.242, 3.561, 24.744], [4.134, 8.809, 24.321], [6.798, 7.061, 23.222], [3.793, 1.99, 19.065], [0.135, 5.316, 22.733], [2.545, 0.205, 19.142], [7.91, 1.811, 22.934], [3.349, 10.305, 17.404], [9.319, 0.054, 20.817], [7.846, 3.569, 19.275], [1.55, 3.561, 23.216], [5.247, 8.722, 20.688], [8.241, 7.06, 24.747], [5.43, 0.063, 24.694], [7.911, 5.312, 22.933], [6.514, 1.82, 19.166], [5.168, 1.827, 20.616], [7.912, 8.81, 22.934], [5.43, 3.563, 24.696], [4.134, 5.31, 24.322], [9.315, 3.513, 20.734], [1.281, 1.881, 19.05], [4.135, 1.81, 24.323], [7.825, 0.009, 19.375], [6.542, 7.019, 21.072], [0.135, 8.815, 22.733], [5.384, 5.316, 22.739], [1.365, 5.242, 19.102], [0.182, 3.562, 24.688], [2.989, 3.562, 24.744], [6.465, 8.761, 19.111], [4.08, 10.371, 20.411], [10.384, 1.768, 20.574], [4.009, 3.625, 20.975], [6.799, 0.06, 23.222], [6.531, 0.054, 21.087], [1.292, 3.551, 21.124], [6.528, 5.392, 19.026], [2.99, 0.06, 24.745], [2.79, 6.838, 18.559], [0.135, 1.816, 22.731], [2.663, 8.811, 22.93], [1.335, 0.065, 21.018], [9.386, 5.311, 24.318], [6.798, 3.561, 23.222], [5.383, 1.816, 22.738], [2.558, 3.57, 19.558], [1.615, 8.738, 19.036], [2.989, 7.06, 24.743], [0.108, 8.758, 20.594], [2.662, 5.311, 22.932], [8.445, 7.862, 14.859], [1.668, 6.709, 16.807], [6.133, 5.615, 16.638], [6.297, 1.346, 15.574], [2.044, 3.392, 13.09], [9.704, 5.167, 16.9], [6.078, 7.768, 15.033], [10.416, 4.846, 11.137], [0.444, 7.505, 14.681], [3.723, 9.872, 14.402], [4.72, 7.744, 13.23], [5.309, 9.382, 16.759], [7.994, 7.032, 17.114], [4.371, 7.324, 17.448], [9.026, 1.734, 18.86], [9.289, 7.09, 20.814], [5.165, 2.278, 17.334], [0.071, 8.469, 17.305], [0.996, 10.054, 14.371], [6.954, 9.697, 11.199], [9.688, 9.884, 15.531], [4.966, 9.893, 12.161], [8.594, 1.504, 16.379], [3.842, 4.642, 13.501]]}, "structure_after_r2SCAN": {"cell_angstrom": [10.5, 10.5, 30.0], "elements": "O O Si Si O O O O O Si O O O Si Si Si O O Si O Si O O Si O Si O Si O O O O O O O Si Si O Si O Si Si Si O O O Si Si O Si O O O O Si O O Si O O O O O O Si O O O O O Si O Hf O O O O Hf Hf Hf O O O O O Hf O Hf O Hf O O O O Hf Hf O O Hf O O O Hf Hf Hf O O O O Hf O O Hf O O Hf Hf O O O O O O O O Hf O Hf O O O O Hf O O O Hf Hf O Hf O O Hf O La O La O O Na O Na O O La La O O O O Na Na La Na O O La Na", "tags": "010111000101001111101011001110110110000000100001010000011011101101010011221212221111212121112222121211121222112221121122122111121112122122211212111111111111111111111111", "positions_angstrom": [[4.548, 9.423, 6.295], [9.833, 3.374, 9.418], [1.286, 8.733, 8.904], [0.165, 1.986, 9.818], [5.129, 1.505, 13.059], [3.801, 2.535, 10.95], [8.358, 1.677, 8.465], [8.595, 7.397, 7.758], [8.01, 4.345, 7.57], [5.047, 5.571, 9.977], [7.079, 8.586, 5.805], [9.823, 0.814, 10.509], [4.397, 6.359, 8.682], [4.321, 5.8, 7.185], [7.672, 6.158, 11.233], [4.346, 0.083, 12.847], [3.076, 6.266, 14.113], [9.018, 6.327, 10.27], [0.779, 3.246, 14.01], [0.946, 1.65, 8.447], [9.38, 7.491, 9.209], [2.76, 8.645, 8.216], [5.93, 1.445, 9.696], [6.09, 2.196, 14.219], [8.089, 6.135, 5.579], [7.242, 4.876, 6.226], [7.386, 7.321, 12.287], [4.675, 2.522, 9.6], [4.312, 5.744, 11.37], [6.336, 0.711, 5.323], [6.547, 6.17, 10.068], [1.098, 4.552, 14.905], [6.229, 2.314, 7.362], [7.563, 2.648, 13.555], [5.378, 3.509, 14.831], [0.662, 1.818, 6.836], [0.393, 9.435, 6.229], [3.767, 2.085, 8.297], [6.037, 2.273, 5.765], [2.039, 2.406, 6.26], [8.977, 3.139, 8.034], [6.831, 1.205, 8.363], [10.228, 9.79, 10.986], [0.237, 0.528, 5.93], [6.647, 10.227, 7.742], [4.456, 2.57, 5.624], [3.451, 2.866, 6.88], [1.735, 6.123, 15.022], [1.895, 8.942, 5.788], [2.517, 2.115, 11.823], [9.952, 2.892, 6.751], [6.951, 3.549, 5.253], [3.434, 4.455, 7.162], [9.718, 8.455, 5.636], [8.378, 7.651, 6.171], [5.229, 4.02, 9.46], [1.262, 2.449, 10.871], [3.227, 8.516, 6.642], [10.167, 9.554, 12.525], [8.218, 5.147, 14.459], [2.787, 0.615, 12.371], [3.613, 6.975, 6.315], [9.986, 3.666, 13.042], [7.906, 4.674, 11.861], [6.135, 9.835, 6.245], [9.139, 8.896, 10.038], [0.512, 7.299, 9.081], [0.486, 1.861, 14.737], [0.296, 9.447, 7.842], [5.799, 5.492, 6.619], [8.379, 4.061, 13.321], [1.221, 9.508, 10.305], [1.821, -0.578, 22.712], [5.656, 8.177, 22.233], [9.436, 8.193, 18.554], [0.453, -0.574, 24.185], [1.58, 6.39, 20.537], [9.658, 1.172, 23.812], [1.82, 6.423, 22.711], [9.658, 8.171, 23.815], [9.316, 4.72, 18.614], [6.767, 2.939, 20.497], [4.277, 6.436, 20.061], [7.62, 9.683, 16.819], [5.701, 6.426, 24.191], [8.195, 6.48, 18.901], [8.513, -0.578, 24.24], [5.396, 4.665, 20.094], [2.933, 1.172, 22.428], [10.717, 4.718, 20.129], [4.143, 4.419, 18.316], [7.884, 3.096, 16.815], [0.454, 6.425, 24.186], [8.513, 2.923, 24.239], [4.405, 8.171, 23.816], [7.07, 6.423, 22.717], [4.001, 1.328, 18.468], [0.406, 4.678, 22.228], [2.632, -0.351, 18.595], [8.181, 1.173, 22.429], [2.741, 9.772, 16.641], [9.54, -0.568, 20.331], [8.088, 2.976, 18.828], [1.821, 2.923, 22.711], [5.481, 8.056, 20.18], [8.512, 6.422, 24.242], [5.701, -0.576, 24.19], [8.182, 4.674, 22.428], [6.721, 1.179, 18.609], [5.414, 1.148, 20.069], [8.184, 8.172, 22.429], [5.702, 2.924, 24.191], [4.405, 4.672, 23.817], [9.55, 2.897, 20.294], [1.453, 1.333, 18.556], [4.406, 1.171, 23.818], [8.063, -0.648, 18.857], [6.822, 6.39, 20.598], [0.406, 8.177, 22.228], [5.655, 4.677, 22.234], [1.602, 4.586, 18.633], [0.453, 2.924, 24.184], [3.26, 2.923, 24.239], [6.789, 8.132, 18.698], [4.372, 9.638, 19.548], [10.599, 1.166, 20.103], [4.258, 2.93, 20.439], [7.07, -0.578, 22.718], [6.739, -0.559, 20.574], [1.553, 2.917, 20.623], [6.762, 4.798, 18.604], [3.261, -0.578, 24.24], [2.894, 6.297, 18.431], [0.406, 1.177, 22.226], [2.934, 8.173, 22.425], [1.588, -0.494, 20.503], [9.657, 4.672, 23.813], [7.069, 2.923, 22.717], [5.654, 1.178, 22.233], [2.803, 2.946, 19.035], [1.843, 8.16, 18.697], [3.26, 6.422, 24.238], [0.318, 8.158, 20.129], [2.933, 4.673, 22.427], [8.583, 7.706, 14.908], [1.992, 6.284, 16.6], [6.103, 5.37, 16.356], [6.356, 1.004, 15.253], [2.158, 3.106, 13.057], [9.616, 4.694, 16.39], [6.094, 7.509, 14.951], [10.585, 4.835, 11.09], [0.57, 7.189, 14.632], [4.004, 9.646, 14.126], [4.833, 7.5, 13.047], [5.269, 9.093, 16.495], [8.127, 6.484, 16.802], [4.509, 7.09, 17.414], [9.224, 1.128, 18.396], [9.584, 6.476, 20.396], [5.464, 2.211, 16.969], [0.528, 8.049, 16.919], [1.394, 9.926, 14.553], [7.164, 9.444, 11.252], [10.006, 9.589, 15.499], [5.055, 9.6, 11.808], [8.692, 1.068, 15.969], [3.987, 4.363, 13.241]]}, "run_times": ["melt and quench of 2 cells with the learned potential PET-MAD, 64 runs (168 atoms): 3,001 to 10,819 s each on 4 vCPUs (AMD EPYC, Intel Xeon).", "r²SCAN relaxation, 126 runs (168 atoms): 140 to 1,086 s each on 16 vCPUs (AMD EPYC, Intel Xeon).", "HSE06 single point, 4 runs (168 atoms): 629 to 934 s each on 16 vCPUs (AMD EPYC, Intel Xeon)."]}